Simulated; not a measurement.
{"formula": "BiGaGeO5", "space_group": "C2/c", "property": "dielectric response", "method": {"name": "r²SCAN perturbation theory, at 0 K", "program": "dft", "known_error": "In our tests of r²SCAN on salts of Pb or Bi, without spin–orbit coupling, no electronic permittivity under 10 was compared with a measurement."}, "notes": ["The indices and the reflectance, at normal incidence, hold well below the gap and above the vibrations, and the polarisability is by Clausius and Mossotti's relation. A single permittivity is a mean over directions, and the single index and the reflectance follow from the mean electronic permittivity. The principal indices are listed lowest first, and the birefringence is their spread.", "Tensors have x along a and y in the plane of a and b, and a Born tensor is that of the atom at its site's listed position, with a row for each direction of the field. An element's sites are numbered in the structure's order.", "The listed frequencies are harmonic, at Γ and transverse, with each degenerate set given once. Stability away from Γ wasn't calculated.", "The remaining notes are on the crystal's structure and ground state.", "With spin–orbit coupling a gap in r²SCAN is usually too narrow, so it needn't be nearer the real one than the gap without."], "caution": "Some of these results are doubtful; see the notes after them.", "structure": {"cell": {"a": 6.681, "b": 9.073, "c": 6.985, "beta": 112.54}, "sites": [["Bi", "4e", 0, 0.3136, 0.25], ["Ga", "4a", 0, 0, 0], ["Ge", "4e", 0, 0.6758, 0.25], ["O", "4e", 0, 0.076, 0.25], ["O", "8f", 0.1097, 0.2107, 0.6069], ["O", "8f", 0.192, 0.4332, 0.9364]], "relaxed_in": "r²SCAN", "starting_structure": "a calculated one from the Alexandria database"}, "values": {"static_permittivity": null, "electronic_permittivity": 4.62, "ionic_permittivity": null, "refractive_index": 2.15, "principal_refractive_indices": [2.111, 2.164, 2.173], "birefringence": 0.062, "reflectance_below_the_gap": 0.133, "electronic_polarisability_Å3_per_formula_unit": 12.8, "static_permittivity_tensor": null, "electronic_permittivity_tensor": [[4.47, 0, 0.07], [0, 4.68, 0], [0.07, 0, 4.7]], "born_charges_e": [{"site": "Bi", "mean": 4.68, "tensor": [[4.27, 0, 0.81], [0, 4.97, 0], [0.79, 0, 4.79]]}, {"site": "Ga", "mean": 3.52, "tensor": [[3.72, -0.12, 0.15], [-0.28, 3.69, 0.7], [0.3, 0.31, 3.14]]}, {"site": "Ge", "mean": 3.4, "tensor": [[3.38, 0, -0.54], [0, 3.45, 0], [-0.52, 0, 3.36]]}, {"site": "O1", "mean": -2.24, "tensor": [[-1.5, 0, 0.3], [0, -3.06, 0], [0.3, 0, -2.17]]}, {"site": "O2", "mean": -2.48, "tensor": [[-2.64, 0.44, -0.06], [0.32, -2.15, -0.14], [-0.09, -0.01, -2.64]]}, {"site": "O3", "mean": -2.2, "tensor": [[-2.29, -0.26, -0.3], [-0.23, -2.38, 0.04], [-0.35, 0.05, -1.92]]}], "infrared_active_frequencies_cm-1": [10, 80, 102, 174, 187, 192, 213, 220, 235, 237, 260, 268, 311, 343, 364, 393, 393, 441, 555, 655, 705, 726, 770, 788], "permittivity_that_each_adds": null, "other_optical_frequencies_cm-1": [32, 82, 97, 105, 135, 158, 209, 274, 277, 281, 326, 369, 390, 412, 415, 542, 617, 696, 713, 787, 807], "highest_polar_longitudinal_frequency_cm-1": 808}, "ground_state": {"method": "r²SCAN", "program": "dft", "energy_above_hull_meV_per_atom": 39, "magnetic_order": "none"}, "notes_on_the_results": {"notes": ["The static permittivity is too unsure to count as a result. A polar vibration, at 10 cm⁻¹, is too near zero to tell whether the crystal would distort, since for such a vibration a real frequency under 23 cm⁻¹ can't be told from an imaginary one. As calculated, the static permittivity would be 27.5 along b, and from 24.7 to 1917 in the plane of a and c, with a mean of 656. The polar vibrations' mean frequency, weighted by what each adds and taken over inverse squares, is only roughly 10 cm⁻¹.", "The lowest optical vibration's kinetic energy is 48% Bi, 24% O, 15% Ga and 13% Ge, and the highest one's 89% O and 11% Ge.", "The structure's symmetry forbids piezoelectricity.", "The remaining notes are on the crystal's structure and ground state.", "Without spin–orbit coupling, a wide gap in r²SCAN of an oxide of Bi is typically within about 10% of the measured edge of absorption."]}, "run_times": {"this_property": ["r²SCAN DFPT Γ-point phonons, permittivity and Born charges with their ground state (16 atoms, 48 k-points, further k-points of its own for the field's response): 26 s on 16 vCPUs (AMD EPYC).", "r²SCAN DFPT Γ-point phonons with their ground state (16 atoms, 192 k-points): 98 s on 16 vCPUs (Intel Xeon).", "Together these used 33 vCPU-minutes."]}}